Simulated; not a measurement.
{"formula": "MnHf(AsO4)2", "space_group": "I-4m2", "property": "effective masses", "method": {"name": "r²SCAN+U without spin–orbit coupling or phonons, as the bare bands' conductivity masses, averaged over each edge's carriers at 300 K", "program": "The DFT code and BoltzTraP2 26.3.1"}, "notes": ["A carrier's mass is the harmonic mean over directions.", "The distance to the next band is the least at one k-point, among the states within 0.1 eV of the edge.", "The masses are averaged over magnetic domains.", "The moments are held in their order, which a real crystal may have lost at 300 K. Another order, even of nearly the same energy, can halve or double a heavy mass.", "These masses can depend strongly on the U, and with the same U two codes differed by a quarter in one of our tests. Real carriers in such a crystal may hop as small polarons, which are left out.", "The remaining notes are on the crystal's structure and ground state.", "In our tests on oxides of divalent Mn or Ni, the gap in r²SCAN with a U was mostly too narrow, by up to 1.8 eV.", "r²SCAN+U can choose the wrong magnetic order, or give one to a crystal that really has none."], "caution": "Some of these results are doubtful; see the notes after them.", "structure": {"cell": {"a": 6.764, "c": 6.135}, "sites": [["Mn", "2a", 0, 0, 0], ["Hf", "2c", 0, 0.5, 0.25], ["As", "2b", 0, 0, 0.5], ["As", "2d", 0, 0.5, 0.75], ["O", "8i", 0.192, 0, 0.6741], ["O", "8i", 0.3174, 0, 0.0615]], "relaxed_in": "r²SCAN+U (U = 1.7 eV on Mn)", "starting_structure": "a calculated one from the Alexandria database"}, "values": {"electron_mass_mₑ": 0.45, "electron_masses_by_direction_mₑ": {"in the ab plane": 0.47, "along c": 0.4}, "electron_density_of_states_mass_mₑ": 0.44, "effective_density_of_conduction_states_at_300_K_per_cm3": 7.2e+18, "distance_to_the_next_conduction_band_of_its_spin_eV": 0.93, "hole_mass_mₑ": 7.7, "hole_masses_by_direction_mₑ": {"in the ab plane": 6.2, "along c": 15}, "hole_density_of_states_mass_mₑ": 7.3, "effective_density_of_valence_states_at_300_K_per_cm3": 5e+20, "distance_to_the_next_valence_band_of_its_spin_eV": 0.58}, "ground_state": {"method": "r²SCAN+U", "program": "dft", "energy_above_hull_meV_per_atom": 6, "magnetic_order": "antiferromagnetic"}, "notes_on_the_results": {"notes": ["The magnetic cell is twice as large as the crystal's primitive cell. That folds the bands, so the next band can be the same one, brought from another wavevector."], "on_the_method": {"known_error": "We have no test on magnets or on bands as narrow as its holes', whose masses depend strongly on the functional and the U, and whose real carriers often hop as small polarons."}}, "run_times": {"this_property": ["r²SCAN+U single point with band energies, 6 runs (24 atoms, 128 k-points, spin-polarised): from 44 s (bands at 40 k-points) to 2.5 min (bands at 320 k-points) on 16 vCPUs (AMD EPYC), summing to 9.1 min.", "BoltzTraP2, band interpolation and Boltzmann transport (24 atoms, 4 bands, 301 irreducible k-points): 9 s on 4 vCPUs (Intel Xeon).", "Together these used 2.4 vCPU-hours."]}}